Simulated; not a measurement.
{"formula": "EuScGe", "space_group": "I4/mmm", "property": "orbital make-up of the electronic states", "method": {"name": "r²SCAN, with Löwdin's projections of the states", "program": "our DFT code", "known_error": "In our tests on 61 crystals, our DFT code and VASP agreed within 0.05 eV on a centre and 1 point on a share nine times in ten, but another choice of orbitals often changes a share by 10 to 60% of itself, and typically moves a centre by 0.1 eV, or by 0.3 for an early metal's d and 0.7 for a metal's p."}, "notes": ["Our DFT code projects the states on free atoms' orbitals, made orthogonal by Löwdin's method, and our own script averages over energy, so counts and shares are approximate.", "A shell's centre is the mean energy of the middle 80% of its filled states, over all its element's atoms, and its marks are the means around their 10% and 90% points. Its count includes its share of the bonds, so a formally empty shell has one too.", "Energies are from the Fermi level, and states are counted down to −12 eV, or −17 for Eu 5d, Sc 3d, Ge 4s and Ge 4p. A shell may have gaps between its marks, so its centre is a mean and needn't be a level. Weight in a distant band can pull a mark far out, and the centre too.", "Densities of states are of both spins, and are converged to about 5%, except beside narrow peaks and in dips. Those at the Fermi level are averaged over about 0.1 eV, so beside a steep edge they take in its tail.", "The rest of the states lies in shells that aren't named, such as most elements' outer s, or in no orbital, as between the atoms. Most metals' empty p shells aren't projected on, so their neighbours' counts and shares take in part of that weight.", "The d shells of Eu and Sc are wide enough to take in part of the neighbours' states, so their weight in the filled states and at the Fermi level can be too high.", "These states are calculated without spin–orbit coupling, which would split Eu 4f.", "The remaining notes are on the crystal's structure and ground state.", "r²SCAN puts Eu's filled 4f levels too high, which narrows the gap of a compound of divalent Eu or closes it, and its volume can be 5% too small.", "r²SCAN can choose the wrong magnetic order in a metal."], "values": {"filled_shells": {"Eu 5d": {"electrons_per_atom": 1.5, "centre_eV": -2.2, "lower_mark_eV": -7.4, "upper_mark_eV": -0.6}, "Eu 4f": {"electrons_per_atom": 6.8, "centre_eV": -0.3, "lower_mark_eV": -0.5, "upper_mark_eV": -0.2}, "Sc 3d": {"electrons_per_atom": 1.7, "centre_eV": -1.52, "lower_mark_eV": -4.4, "upper_mark_eV": -0.5}, "Ge 4s": {"electrons_per_atom": 1.4, "centre_eV": -8.09, "lower_mark_eV": -8.7, "upper_mark_eV": -6.7}, "Ge 4p": {"electrons_per_atom": 3.3, "centre_eV": -1.83, "lower_mark_eV": -3.2, "upper_mark_eV": -0.8}}, "states_at_the_fermi_level_per_eV_per_atom": 0.34, "mean_states_per_eV_per_atom_in_ranges_from_the_fermi_level": {"−1.5 to 0 eV": 2.28, "−0.3 to 0 eV": 4.29, "0 to 0.3 eV": 0.6, "0 to 1.5 eV": 0.92}, "shares_at_the_fermi_level_percent": {"Eu 4f": 57, "Sc 3d": 23, "Ge 4p": 9, "Eu 5d": 8, "the rest": 2}, "states_at_the_fermi_level_per_eV_per_atom_of_its_element": {"Eu 5d": 0.086, "Eu 4f": 0.58, "Sc 3d": 0.24, "Ge 4s": 0.001, "Ge 4p": 0.094}}, "structure": {"cell": {"a": 4.386, "c": 15.999}, "sites": [["Eu", "4e", 0, 0, 0.1756], ["Sc", "4c", 0, 0.5, 0], ["Ge", "4e", 0, 0, 0.3809]], "relaxed_in": "r²SCAN", "starting_structure": "a calculated one from the Materials Project"}, "ground_state": {"method": "r²SCAN", "program": "our DFT code", "energy_above_hull_meV_per_atom": 16, "magnetic_order": "antiferromagnetic"}, "notes_on_the_results": {"notes": ["Within 1.5 eV of the Fermi level the density of states, per eV and atom and averaged over about 0.1 eV, is highest (9.29) at −0.30 eV. It stays above half of that from −0.42 to −0.18 eV. Within 1.5 eV of the Fermi level it is lowest (0.33) at −0.60 eV."]}, "run_times": {"this_property": ["Our DFT code, r²SCAN single point with density of states (12 atoms, 192 k-points, 1,125-point k-mesh for the density of states, spin-polarised): 56 s on 16 vCPUs (AMD EPYC)."]}}